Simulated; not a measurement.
{"formula": "Rh3Ge", "space_group": "I4/mcm", "property": "plasma frequency and Fermi velocity", "method": {"name": "r²SCAN", "program": "The DFT code and BoltzTraP2 26.3.1", "known_error": "In our tests on 28 metals, its plasma frequencies missed the measured ones by 13% in the median and were mostly too high, most of all in the magnets Fe and FeSn, at 1.7 and 2.6 times the measured."}, "notes": ["BoltzTraP2 interpolated the bands from 1183 irreducible k-points. The sums over the Fermi surface are at 300 K, without spin–orbit coupling. The plasma frequency is Drude's, unscreened. All electrons are taken to have one mean free path λ, which isn't calculated. Correlations that make electrons heavier are left out."], "structure": {"cell": {"a": 5.212, "c": 8.187}, "sites": [["Rh", "4a", 0, 0, 0.25], ["Rh", "8h", 0.1872, 0.6872, 0], ["Ge", "4b", 0, 0.5, 0.25]], "relaxed_in": "r²SCAN", "starting_structure": "a calculated one from the Open Quantum Materials Database"}, "values": {"plasma_frequency_eV": 2.83, "rms_fermi_velocity_1e5_m_per_s": 2.26, "resistivity_times_mean_free_path_1e-16_ohm_m2": 16.0, "lowest_plasma_frequency_eV": 2.81, "highest_plasma_frequency_eV": 2.84, "resistivity_times_mean_free_path_along_best_axis_1e-16_ohm_m2": 15.6, "resistivity_times_mean_free_path_along_worst_axis_1e-16_ohm_m2": 16.8}, "ground_state": {"method": "r²SCAN", "program": "dft", "energy_above_hull_meV_per_atom": 41, "magnetic_order": "none"}, "notes_on_the_results": {"notes": ["The plasma frequency is 2.84 eV in the ab plane and 2.81 along c, with a root mean square of 2.83. On their own k-mesh, these sums have 0.84 states per eV and atom at the Fermi level.", "The resistivity times λ is 15.6 × 10⁻¹⁶ Ω m² in the ab plane and 16.8 along c, with a harmonic mean of 16.0."]}, "run_times": {"this_property": ["r²SCAN single point with band energies, 2 runs (8 atoms, 432 k-points): 12 s (bands at 75 k-points) and 18 s (bands at 180 k-points) on 4 vCPUs (AMD EPYC).", "r²SCAN single point with band energies, 5 runs (8 atoms, 432 k-points): from 7 s (bands at 452 k-points) to 18 s (bands at 1,183 k-points) on 16 vCPUs (AMD EPYC), summing to 58 s.", "BoltzTraP2, band interpolation and Boltzmann transport, 4 runs (8 atoms, 7 bands): from 4 s (75 irreducible k-points) to 16 s (1,183 irreducible k-points) on 4 vCPUs (AMD EPYC), summing to 30 s.", "Together these used 19 vCPU-minutes."]}}